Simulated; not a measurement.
{"material": "amorphous SiO₂/largely crystalline HfO₂ with an oxide layer of 50% Nd and 50% P", "family": "dipole layers between amorphous silica and largely crystalline hafnia", "design": {"dopant": "Nd", "codopant": "P", "share": 50}, "added_cations_1e14_per_cm2": {"Nd": 3.63, "P": 3.63}, "method": "Learned potentials made this structure. NEP89 quenched the two films, and PET-MAD relaxed them, and then, with every mass set to 25 u, melted the middle of the stack at 5000 K, held it at 3200 K for 4.5 ps, cooled it to 1400 K in 9 ps and then to 100 K, and relaxed it. r²SCAN in our DFT code at 500 eV (PAW, Γ point, dipole correction) then relaxed it for up to 12 steps, towards 0.12 eV/Å. Atoms tagged 0 stayed where the potentials put them, and those tagged 2 moved as one body. The undoped stacks' and crystalline oxides' values were calculated beforehand in our DFT code, with the same PAW files. A threshold shift is the vacuum step of a blank, which is the same stack with a layer of HfO₂, less this stack's. The learned potential is poor for open 4f shells, so it melted La in place of Nd, and only the DFT relaxation tells the two apart. There Nd is trivalent, with its 4f electrons held in the core, so their levels are left out of the gap. In trials with P alone, no chain of bonds joined the silica to the hafnia in 3 of 16 cells. The shift of such a cell is that of two separate faces with the oxide between them, and not of a bonded gate stack.", "check_against_measurements": "This method missed its check: for six elements, differences between mean shifts were 0.32 V off, where 0.25 was allowed and predicting no change gives 0.44. That supports a large change's direction, and not its size. The other quantities are unchecked. No measured shift was compared for Nd. No measured shift was compared for P.", "limits": "There is no silicon channel, gate metal or fixed charge, and the layer was put at the interface by hand. The potentials have no explicit long-range electrostatics. PET-MAD's energies favour large dipoles more than r²SCAN's do, so it probably exaggerates differences between layers. The slab's free faces can set its gap. The melt's height is fixed by an assumed volume for each oxide, which the added thickness mostly repeats.", "note": "This is one small glass. Its step scatters from glass to glass by 0.6 to 1.2 V, depending on the layer, so only the mean of many is a prediction. A state's shares are as our DFT code divides it among the atoms, and another division would give other shares.", "caution": "Some of these results are doubtful; see the notes after them.", "zero_of_the_shifts": "The blank only adds HfO₂ to HfO₂, which should shift nothing, yet its vacuum step lies 0.26 ± 0.05 V from that of the stack with no layer, for an unknown cause. So the zero of these shifts is unsure by about that much, and those from the blank were mostly more negative than the measured ones.", "threshold_shift_of_all_cells_V": {"mean": -0.519, "standard_error": 0.081, "cells": 128, "mean_from_the_stack_with_no_layer": -0.254}, "r2SCAN": {"vacuum_step_hafnia_less_silica_eV": -1.641, "slab_gap_eV": 3.977, "highest_filled_state_shares": {"O": 0.97, "Si": 0.0, "Hf": 0.01, "P": 0.01, "Nd": 0.01}, "lowest_empty_state_shares": {"O": 0.4, "Si": 0.0, "Hf": 0.6, "P": 0.0, "Nd": 0.0}, "threshold_shift_V": 0.082, "largest_force_left_eV_per_angstrom": 0.085, "dopants": {"Nd": {"effective_coordination_number": 5.44, "oxygen_bond_angstrom": 2.398, "share_of_its_oxygens_on_Si": 0.26, "share_of_its_oxygens_on_Hf": 0.26}, "P": {"effective_coordination_number": 3.96, "oxygen_bond_angstrom": 1.542, "share_of_its_oxygens_on_Si": 0.06, "share_of_its_oxygens_on_Hf": 0.38}}, "Si_O_Si_bridges": 46, "oxygens_on_one_Si": 4, "O_O_bonds": 0}, "structure_from_the_learned_potentials": {"cell_angstrom": [10.5, 10.5, 30.0], "elements": "O O Si O O O O Si Si O O Si O O O Si O O Si Si Si O O Si O O O Si O O Si Si O O O O O Si Si O O O Si Si O O Si O O Si O O O O O O O O O Si O Si Si O O O O Si Si O O Si O Hf O Hf O Hf Hf O O Hf Hf O O O O Hf O O O O O O O Hf O Hf O Hf O Hf O O Hf O O Hf O O O Hf O Hf O O O O O Hf O O O Hf O O O O Hf Hf O Hf Hf Hf O O O Hf O O O O O Hf O O O P O O O P O O O Nd P P Nd O O O O Nd O O Nd O", "tags": "011101000101001110010010000011001100010010101110111010100001101011110111112211121121222211222112111112122111222222221111121112121221121222211222111111111111111111111111", "positions_angstrom": [[2.293, 9.936, 7.243], [7.767, 0.639, 10.176], [3.72, 7.024, 10.984], [2.697, 5.94, 10.337], [10.026, 10.475, 7.448], [9.499, 7.269, 12.21], [7.614, 9.796, 6.14], [3.198, 8.731, 6.649], [0.568, 2.601, 8.716], [4.034, 1.848, 12.72], [9.346, 1.275, 5.351], [4.092, 0.394, 11.987], [1.461, 1.271, 8.724], [9.196, 4.045, 5.483], [5.659, 3.855, 12.544], [6.495, 6.13, 9.807], [7.073, 7.982, 12.998], [6.15, 9.936, 8.295], [1.002, 10.329, 8.143], [7.036, 4.145, 11.756], [3.392, 6.002, 7.525], [3.493, 7.612, 7.802], [7.758, 5.37, 12.567], [0.441, 7.893, 5.848], [5.853, 1.203, 6.333], [0.282, 7.858, 7.49], [1.754, 5.787, 7.592], [6.083, 5.442, 6.79], [7.662, 7.022, 10.474], [5.177, 0.383, 10.732], [0.398, 6.431, 8.3], [9.341, 2.633, 6.272], [6.746, 4.59, 10.228], [3.666, 3.525, 10.817], [2.081, 8.043, 5.577], [0.166, 2.857, 7.174], [4.703, 9.292, 6.167], [2.887, 4.432, 9.762], [6.062, 10.117, 6.679], [10.09, 9.16, 5.267], [3.15, 4.341, 13.288], [6.029, 2.026, 8.794], [2.431, 5.804, 13.293], [9.2, 10.286, 6.043], [0.988, 9.451, 9.516], [1.458, 3.791, 9.367], [2.004, 9.3, 10.748], [9.614, 5.577, 7.705], [9.759, 1.048, 11.995], [4.116, 3.407, 12.374], [9.766, 2.375, 9.688], [6.267, 6.156, 8.234], [3.49, 6.882, 12.58], [4.55, 5.86, 6.324], [2.551, 0.157, 11.418], [10.116, 6.56, 5.337], [7.469, 5.895, 6.017], [5.995, 3.833, 6.794], [8.076, 2.392, 7.252], [6.256, 0.574, 9.527], [4.375, 9.834, 13.15], [9.087, 5.544, 6.128], [8.807, 1.723, 10.826], [3.85, 4.76, 8.495], [1.233, 8.324, 11.819], [3.36, 8.476, 10.399], [5.193, 6.657, 10.576], [0.383, 6.928, 11.507], [6.465, 2.39, 7.276], [7.965, 2.844, 11.638], [0.247, 6.625, 9.895], [7.917, 6.988, 12.114], [6.477, 4.809, 21.132], [7.973, 0.692, 20.624], [4.673, 0.475, 22.723], [8.165, 1.737, 24.302], [3.52, 7.884, 17.485], [1.266, 5.894, 20.538], [2.878, 3.112, 19.103], [6.411, 2.888, 24.731], [3.966, 1.242, 18.549], [6.534, 8.658, 19.176], [9.911, 4.322, 23.2], [9.599, 1.858, 20.284], [4.673, 5.725, 22.718], [9.918, 0.446, 24.676], [1.162, 0.48, 22.719], [4.667, 6.984, 24.299], [3.145, 2.761, 16.988], [8.143, 9.986, 19.022], [9.921, 8.137, 24.729], [8.169, 8.453, 22.916], [4.67, 8.452, 22.911], [6.43, 9.727, 21.084], [8.205, 4.727, 18.874], [4.666, 1.737, 24.302], [6.297, 1.681, 20.301], [4.661, 5.601, 20.59], [5.829, 6.641, 19.256], [6.275, 4.947, 17.921], [9.746, 2.861, 17.143], [1.163, 1.737, 24.301], [4.652, 9.387, 19.375], [1.162, 3.204, 22.91], [1.164, 6.988, 24.296], [2.708, 9.811, 20.982], [1.102, 7.346, 19.106], [10.018, 3.4, 19.026], [6.422, 0.446, 24.674], [4.665, 3.199, 22.907], [2.915, 5.695, 24.661], [9.918, 9.574, 23.203], [8.161, 5.73, 22.719], [2.914, 4.318, 23.197], [8.163, 3.203, 22.912], [1.157, 5.728, 22.716], [4.674, 4.232, 18.981], [2.927, 4.498, 20.993], [7.98, 7.63, 20.092], [9.862, 8.436, 19.564], [3.151, 7.018, 20.495], [2.915, 8.135, 24.727], [1.134, 1.972, 18.87], [4.633, 0.582, 20.522], [9.954, 4.496, 20.966], [6.416, 5.695, 24.675], [10.067, 6.96, 20.952], [6.415, 8.136, 24.733], [2.719, 8.576, 19.251], [6.421, 9.57, 23.205], [8.173, 0.479, 22.721], [1.096, 0.703, 20.54], [8.289, 5.753, 20.656], [6.414, 4.322, 23.202], [0.986, 9.86, 18.979], [9.913, 2.889, 24.729], [2.915, 0.446, 24.67], [8.167, 6.985, 24.303], [2.914, 2.886, 24.727], [9.247, 7.813, 17.733], [9.936, 9.878, 21.086], [1.168, 8.454, 22.905], [9.912, 5.696, 24.671], [2.918, 9.57, 23.202], [0.465, 8.703, 16.12], [1.253, 4.512, 18.994], [5.219, 6.181, 16.679], [9.581, 1.172, 13.588], [6.02, 8.495, 17.174], [4.982, 1.011, 16.175], [7.029, 4.148, 16.37], [3.749, 1.32, 16.951], [8.168, 0.694, 13.902], [4.553, 8.164, 15.255], [8.54, 9.037, 15.7], [0.277, 0.665, 16.757], [9.555, 8.02, 16.217], [4.808, 7.653, 16.67], [2.379, 8.785, 14.499], [1.078, 5.723, 12.348], [2.072, 6.549, 14.645], [2.59, 0.334, 16.541], [9.751, 2.638, 14.013], [6.515, 9.606, 14.499], [0.192, 0.354, 14.273], [9.486, 6.644, 15.556], [8.965, 4.345, 15.38], [2.931, 1.841, 20.72]]}, "structure_after_r2SCAN": {"cell_angstrom": [10.5, 10.5, 30.0], "elements": "O O Si O O O O Si Si O O Si O O O Si O O Si Si Si O O Si O O O Si O O Si Si O O O O O Si Si O O O Si Si O O Si O O Si O O O O O O O O O Si O Si Si O O O O Si Si O O Si O Hf O Hf O Hf Hf O O Hf Hf O O O O Hf O O O O O O O Hf O Hf O Hf O Hf O O Hf O O Hf O O O Hf O Hf O O O O O Hf O O O Hf O O O O Hf Hf O Hf Hf Hf O O O Hf O O O O O Hf O O O P O O O P O O O Nd P P Nd O O O O Nd O O Nd O", "tags": "011101000101001110010010000011001100010010101110111010100001101011110111112211121121222211222112111112122111222222221111121112121221121222211222111111111111111111111111", "positions_angstrom": [[2.293, 9.936, 7.243], [7.79, 0.56, 10.064], [3.749, 6.943, 10.982], [2.725, 5.843, 10.379], [10.026, 10.475, 7.448], [9.53, 7.226, 12.179], [7.614, 9.796, 6.14], [3.198, 8.731, 6.649], [0.568, 2.601, 8.716], [4.109, 1.738, 12.705], [9.346, 1.275, 5.351], [4.151, 0.295, 11.965], [1.461, 1.271, 8.724], [9.196, 4.045, 5.483], [5.671, 3.803, 12.466], [6.52, 6.07, 9.799], [7.09, 7.82, 12.962], [6.15, 9.936, 8.295], [1.002, 10.329, 8.143], [7.06, 4.045, 11.687], [3.392, 6.002, 7.525], [3.493, 7.612, 7.802], [7.851, 5.23, 12.492], [0.441, 7.893, 5.848], [5.853, 1.203, 6.333], [0.282, 7.858, 7.49], [1.754, 5.787, 7.592], [6.083, 5.442, 6.79], [7.704, 6.936, 10.45], [5.2, 0.34, 10.696], [0.398, 6.431, 8.3], [9.341, 2.633, 6.272], [6.77, 4.519, 10.168], [3.697, 3.381, 10.736], [2.081, 8.043, 5.577], [0.166, 2.857, 7.174], [4.703, 9.292, 6.167], [2.909, 4.361, 9.752], [6.062, 10.117, 6.679], [10.09, 9.16, 5.267], [3.143, 4.176, 13.181], [6.029, 2.026, 8.794], [2.454, 5.636, 13.258], [9.2, 10.286, 6.043], [1.017, 9.435, 9.51], [1.458, 3.783, 9.359], [2.03, 9.237, 10.738], [9.614, 5.577, 7.705], [9.751, 0.848, 11.823], [4.155, 3.28, 12.294], [9.753, 2.376, 9.652], [6.267, 6.156, 8.234], [3.483, 6.783, 12.575], [4.55, 5.86, 6.324], [2.601, 0.074, 11.421], [10.116, 6.56, 5.337], [7.469, 5.895, 6.017], [5.995, 3.833, 6.794], [8.076, 2.392, 7.252], [6.26, 0.562, 9.498], [4.478, 9.69, 13.066], [9.087, 5.544, 6.128], [8.805, 1.636, 10.732], [3.85, 4.76, 8.495], [1.282, 8.257, 11.828], [3.368, 8.384, 10.385], [5.226, 6.576, 10.598], [0.416, 6.869, 11.508], [6.465, 2.39, 7.276], [7.922, 2.701, 11.567], [0.289, 6.601, 9.893], [7.97, 6.862, 12.085], [6.653, 4.222, 20.696], [8.147, 0.125, 20.196], [4.849, -0.11, 22.286], [8.341, 1.151, 23.865], [3.726, 7.401, 17.065], [1.454, 5.334, 20.105], [3.032, 2.566, 18.684], [6.587, 2.302, 24.294], [4.075, 0.659, 18.137], [6.724, 8.104, 18.783], [10.087, 3.737, 22.763], [9.759, 1.281, 19.83], [4.848, 5.139, 22.281], [10.094, -0.139, 24.239], [1.337, -0.105, 22.282], [4.843, 6.399, 23.862], [3.332, 2.232, 16.572], [8.323, 9.428, 18.605], [10.096, 7.552, 24.292], [8.344, 7.867, 22.479], [4.846, 7.866, 22.474], [6.624, 9.144, 20.667], [8.387, 4.189, 18.426], [4.842, 1.151, 23.865], [6.458, 1.101, 19.886], [4.84, 5.018, 20.15], [5.998, 6.094, 18.847], [6.427, 4.426, 17.467], [9.923, 2.406, 16.712], [1.338, 1.152, 23.864], [4.833, 8.827, 18.988], [1.338, 2.619, 22.472], [1.34, 6.402, 23.859], [2.877, 9.238, 20.563], [1.291, 6.79, 18.693], [10.183, 2.86, 18.605], [6.597, -0.139, 24.237], [4.841, 2.613, 22.47], [3.09, 5.11, 24.224], [10.094, 8.989, 22.766], [8.336, 5.145, 22.282], [3.089, 3.732, 22.76], [8.338, 2.618, 22.474], [1.332, 5.142, 22.279], [4.832, 3.681, 18.532], [3.104, 3.916, 20.559], [8.178, 7.048, 19.641], [10.052, 7.868, 19.14], [3.336, 6.436, 20.054], [3.091, 7.549, 24.29], [1.291, 1.43, 18.446], [4.793, 0.023, 20.105], [10.116, 3.912, 20.542], [6.592, 5.11, 24.238], [10.243, 6.372, 20.52], [6.591, 7.551, 24.296], [2.905, 8.015, 18.833], [6.596, 8.985, 22.768], [8.349, -0.106, 22.284], [1.264, 0.138, 20.106], [8.464, 5.178, 20.221], [6.59, 3.736, 22.765], [1.166, 9.31, 18.554], [10.088, 2.303, 24.292], [3.091, -0.14, 24.233], [8.342, 6.399, 23.866], [3.09, 2.301, 24.29], [9.471, 7.31, 17.291], [10.112, 9.306, 20.662], [1.343, 7.869, 22.468], [10.087, 5.111, 24.234], [3.094, 8.985, 22.765], [0.608, 8.369, 15.695], [1.418, 3.966, 18.569], [5.413, 5.712, 16.244], [9.616, 1.064, 13.399], [6.238, 8.005, 16.787], [5.151, 0.457, 15.828], [7.204, 3.685, 15.925], [3.887, 0.784, 16.553], [8.232, 0.594, 13.812], [4.791, 7.776, 14.877], [8.726, 8.866, 15.493], [0.367, 0.185, 16.413], [9.69, 7.714, 15.797], [5.02, 7.184, 16.25], [2.644, 8.498, 14.324], [1.081, 5.642, 12.338], [2.191, 6.288, 14.664], [2.726, -0.176, 16.104], [9.817, 2.566, 13.628], [6.63, 9.449, 14.408], [0.252, 0.303, 14.099], [9.51, 6.428, 15.009], [9.196, 4.088, 15.122], [3.094, 1.279, 20.302]]}, "notes_on_the_results": {"known_limit": "Where our DFT code holds a lanthanide's 4f shell in the core, it uses pslibrary's PAW files with an added f projector. That projector was set by agreement with VASP, so a repeat in VASP isn't wholly independent. "}, "run_times": ["melt and quench of 2 cells with the learned potential PET-MAD, 64 runs (168 atoms): 2,090 to 5,038 s each on 4 vCPUs (AMD EPYC, Intel Xeon).", "r²SCAN relaxation in our DFT code, 128 runs (168 atoms): 156 to 801 s each on 16 vCPUs (AMD EPYC, Intel Xeon).", "HSE06 single point in our DFT code, 4 runs (168 atoms): 459 to 855 s each on 16 vCPUs (AMD EPYC, Intel Xeon)."]}